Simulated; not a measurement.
{"formula": "Rh5CuZn6", "space_group": "Immm", "property": "electric field gradients and quadrupole couplings", "method": {"name": "r²SCAN", "program": "dft", "known_error": "In our tests on 74 crystals, 83 quadrupole couplings of various elements lay typically 10% from the measured ones, and within 25% four times in five, though small ones can be far off."}, "notes": ["The gradients are for atoms at rest. Vzz is the tensor's principal value of largest size. A coupling is the size of eQVzz/h, for the isotope's tabulated quadrupole moment Q (Stone, IAEA, INDC(NDS)-0833, 2021). A site's number counts its element's sites in the structure's order."], "structure": {"cell": {"a": 4.183, "b": 6.014, "c": 12.57}, "sites": [["Rh", "2a", 0, 0, 0], ["Rh", "4i", 0, 0, 0.3392], ["Rh", "4j", 0.5, 0, 0.1673], ["Cu", "2d", 0.5, 0, 0.5], ["Zn", "4h", 0, 0.2539, 0.5], ["Zn", "8l", 0, 0.2484, 0.1674]], "relaxed_in": "r²SCAN", "starting_structure": "a calculated one from the Alexandria database"}, "values": {"sites": {"Rh1": {"Vzz_1e21_V_per_m2": 2.55, "asymmetry": 0.21}, "Rh2": {"Vzz_1e21_V_per_m2": -1.5, "asymmetry": 0.52}, "Rh3": {"Vzz_1e21_V_per_m2": 0.92, "asymmetry": 0.19}, "Cu": {"Vzz_1e21_V_per_m2": -0.89, "asymmetry": 0.09, "Vzz_axis": "along a", "isotope": "63Cu", "quadrupole_coupling_size_MHz": 4.75, "highest_NQR_line_MHz": 2.38}, "Zn1": {"Vzz_1e21_V_per_m2": 2.23, "asymmetry": 0.59, "isotope": "67Zn", "quadrupole_coupling_size_MHz": 6.59, "highest_NQR_line_MHz": 1.86}, "Zn2": {"Vzz_1e21_V_per_m2": 1.84, "asymmetry": 0.11, "isotope": "67Zn", "quadrupole_coupling_size_MHz": 5.43, "highest_NQR_line_MHz": 1.62}}}, "ground_state": {"method": "r²SCAN", "program": "dft", "energy_above_hull_meV_per_atom": 0, "magnetic_order": "none"}, "notes_on_the_results": {"notes": ["By Löwdin's projections, Cu's d orbitals hold 9.82 electrons, and dxy + dx²−y² − (dxz + dyz)/2 − dz² is 0.00, with z along the axis of Vzz. These counts move charge from anions to cations, so they compare only between sites with like neighbours, and to about 0.03 electron. A positive imbalance makes Vzz more positive, but uneven p orbitals, which aren't counted, often outweigh it.", "At Rh1, Rh2, Rh3, Zn1 and Zn2, a coarser mesh of k-points may change the gradient by up to a quarter, or by 0.04 × 10²¹ V/m² where it is small."]}, "run_times": {"this_property": ["r²SCAN single point with electric field gradients (12 atoms, 1,125 k-points): 21 s on 16 vCPUs (AMD EPYC).", "r²SCAN single point with electric field gradients (12 atoms, 540 k-points): 39 s on 4 vCPUs (AMD EPYC).", "r²SCAN single point (12 atoms, 540 k-points): 52 s on 4 vCPUs (AMD EPYC).", "Together these used 12 vCPU-minutes."]}}